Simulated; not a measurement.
{"formula": "HfZrIr", "space_group": "Pnma", "property": "relaxed structure and formation energy", "method": {"name": "r²SCAN", "program": "our DFT code", "known_error": "On alloys and other crystals with few anions or none in our tests, it missed measured formation enthalpies by 0.05 eV per atom and volumes by 1.5% on average. Its competing phases and elements may have used any of our builds. Put on one zero, their energies agreed within 0.13 meV per atom in nine of ten, but about one magnetic run in fifty ended in another state."}, "notes": ["A learned potential took the relaxation's first steps, and DFT finished it. No distortion of lower symmetry was looked for, except any that an order of spins or orbitals brings, so the crystal may be unstable against one.", "The values with spin–orbit coupling rest on a further run, with no atom moved. All the others leave it out. In our tests on six compounds, our DFT code and VASP differed by 0.01 eV per atom on average in the coupling's effect on the formation energy.", "The hull is built from a list of measured and predicted phases of these elements, in the same method. Most of those were relaxed by a learned potential and then loosely by DFT, which in a few left the potential's cell as it was.", "In our tests the cohesive energies of 22 transition metals missed by 0.4 eV per atom on average, and a compound carries its elements' errors in proportion.", "The states at the Fermi level are averaged over about 0.1 eV.", "The formation energy is relative to hcp Hf, ω-Zr (lower in r²SCAN than its usual form) and fcc Ir.", "Our list of phases has no other structure of this formula, so none was compared."], "structure": {"cell": {"a": 6.63, "b": 4.492, "c": 8.139}, "sites": [["Hf", "4c", 0.1489, 0.25, 0.0825], ["Zr", "4c", 0.0079, 0.25, 0.6751], ["Ir", "4c", 0.246, 0.25, 0.4131]], "relaxed_in": "r²SCAN", "before_relaxation": {"source": "a calculated one from the Open Quantum Materials Database", "space_group": "Pnma", "cell": {"a": 6.627, "b": 4.501, "c": 8.171}, "sites": [["Hf", "4c", 0.1508, 0.25, 0.0815], ["Zr", "4c", 0.0085, 0.25, 0.6767], ["Ir", "4c", 0.2462, 0.25, 0.4113]]}}, "values": {"formation_energy_eV_per_atom": -0.811, "energy_above_hull_meV_per_atom": 0, "cohesive_energy_eV_per_atom": 7.2, "band_gap_eV": 0.0, "states_at_fermi_level_per_eV_per_atom": 0.72, "unenhanced_sommerfeld_coefficient_mJ_per_K2_per_mol_of_atoms": 1.7, "density_g_per_cm3": 12.66, "volume_Å3_per_atom": 20.2, "magnetic_order": "none", "formation_energy_with_spin_orbit_eV_per_atom": -0.822, "band_gap_with_spin_orbit_eV": 0.0, "states_at_fermi_level_with_spin_orbit_per_eV_per_atom": 0.68, "dimensions_of_bonding": 3, "is_polar": false, "nearest_neighbours_Å": {"Zr–Ir": 2.65, "Hf–Ir": 2.67}, "neighbours": {"Hf": "4 Ir (1 at 2.67, 2 at 2.73 and 1 at 2.77 Å), 6 Zr (3 at 3.17, 2 at 3.28 and 1 at 3.45 Å) and 2 Hf at 3.28 Å", "Zr": "5 Ir (1 at 2.65, 2 at 2.90 and 2 at 3.39 Å), 6 Hf (3 at 3.17, 2 at 3.28 and 1 at 3.45 Å) and 4 Zr (2 at 3.53 and 2 at 3.63 Å)", "Ir": "5 Zr (1 at 2.65, 2 at 2.90 and 2 at 3.39 Å) and 4 Hf (1 at 2.67, 2 at 2.73 and 1 at 2.77 Å)"}, "lowest_mixture_of_other_formulas": [{"formula": "Hf3ZrIr2", "space_group": "Pmc2_1", "share_of_atoms": 0.667, "formation_energy_eV_per_atom": -0.811, "structure_is_from": "Alexandria"}, {"formula": "Zr2Ir", "space_group": "Pnma", "share_of_atoms": 0.333, "formation_energy_eV_per_atom": -0.765, "structure_is_from": "Alexandria"}], "energy_above_that_mixture_meV_per_atom": -15}, "notes_on_the_results": {"notes": ["The relaxed crystal is itself among the listed phases, one from OQMD.", "No lower state came from starting with parallel or opposed spins."]}, "run_times": {"relaxation_and_ground_state": ["The learned potential PET-MAD, first guess at the structure, which DFT may not use (12 atoms): 15 s on 4 vCPUs (AMD EPYC).", "Our DFT code, r²SCAN single point, 2 runs (12 atoms): 6 s (54 k-points, spin-polarised) and 9 s (144 k-points, light settings) on 16 vCPUs.", "Our DFT code, r²SCAN single point, 9 runs: from 24 s (12 atoms, 144 k-points, spin-polarised, light settings) to 3.4 min (24 atoms, 72 k-points, spin-polarised, light settings) on 4 vCPUs, summing to 15 min.", "Our DFT code, r²SCAN relaxation (12 atoms, 168 k-points, 7 steps): 75 s on 4 vCPUs (Intel Xeon Platinum 8375C).", "Our DFT code, r²SCAN single point with band energies (12 atoms, 200 k-points, bands at 176 k-points): 26 s on 4 vCPUs (AMD EPYC 9R45).", "Our DFT code, r²SCAN single point with density of states (12 atoms, 108 k-points, 864-point k-mesh for the density of states): 26 s on 4 vCPUs (AMD EPYC 9R45).", "Our DFT code, r²SCAN+SOC single point with density of states (12 atoms, 108 k-points, 864-point k-mesh for the density of states): 36 s on 16 vCPUs (AMD EPYC 9R45).", "Together these used 83 vCPU-minutes."]}}